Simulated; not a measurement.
{"formula": "NaAgZnF4", "space_group": "Imma", "property": "orbital make-up of the electronic states", "method": {"name": "r²SCAN, with Löwdin's projections of the states", "program": "our DFT code", "known_error": "In our tests on 61 crystals, our DFT code and VASP agreed within 0.05 eV on a centre and 1 point on a share nine times in ten, but another choice of orbitals often changes a share by 10 to 60% of itself, and typically moves a centre by 0.1 eV, or by 0.3 for an early metal's d and 0.7 for a metal's p."}, "notes": ["Our DFT code projects the states on free atoms' orbitals, made orthogonal by Löwdin's method, and our own script averages over energy, so counts and shares are approximate.", "A shell's centre is the mean energy of the middle 80% of its filled states, over all its element's atoms, and its marks are the means around their 10% and 90% points. Its count includes its share of the bonds, so a formally empty shell has one too.", "What a shell has below the lowest energy that is counted, as in the 2s bands of N, O and F, is left out, so its count can be short.", "In our tests against measurement (in arXiv:1505.05245 and arXiv:2007.11150), r²SCAN put the d states of Zn and Cd 1.6 to 3.2 eV too high.", "Energies are from the valence-band top, and states are counted down to −12 eV, or −17 for Zn 3d. A shell may have gaps between its marks, so its centre is a mean and needn't be a level. Weight in a distant band can pull a mark far out, and the centre too.", "The shares of the highest filled and the lowest empty state are means over any states that are degenerate with them. Those within 0.3 eV can differ, since a flatter band nearby can outweigh that state.", "The remaining notes are on the crystal's structure and ground state.", "r²SCAN puts Cu's and Ag's filled d levels too high, so such a compound's gap is typically 1 to 2 eV too narrow, and can close."], "caution": "Some of these results are doubtful; see the notes after them.", "values": {"filled_shells": {"Ag 4d": {"electrons_per_atom": 9.9, "centre_eV": -0.7, "lower_mark_eV": -2.7, "upper_mark_eV": -0.2}, "Zn 3d": {"electrons_per_atom": 10.0, "centre_eV": -4.07, "lower_mark_eV": -5.4, "upper_mark_eV": -2.0}, "F 2p": {"electrons_per_atom": 5.8, "centre_eV": -3.58, "lower_mark_eV": -5.4, "upper_mark_eV": -1.7}}, "shares_within_0.3_eV_of_the_valence_band_top_percent": {"Ag 4d": 77, "F 2p": 20, "Zn 3d": 2, "the rest": 1}, "shares_within_0.3_eV_of_the_conduction_band_bottom_percent": {"F 2p": 4, "Ag 4d": 1, "the rest": 95}, "shares_of_the_highest_filled_state_percent": {"Ag 4d": 72, "F 2p": 24, "Zn 3d": 3, "the rest": 1}, "shares_of_the_lowest_empty_state_percent": {"F 2p": 2, "Ag 4d": 1, "the rest": 97}}, "structure": {"cell": {"a": 6.292, "b": 6.698, "c": 9.392}, "sites": [["Na", "4a", 0, 0, 0], ["Ag", "4e", 0, 0.25, 0.6296], ["Zn", "4c", 0.25, 0.25, 0.25], ["F", "8h", 0, 0.0468, 0.244], ["F", "8i", 0.2338, 0.25, 0.0404]], "relaxed_in": "r²SCAN", "starting_structure": "a calculated one from the Alexandria database"}, "ground_state": {"method": "r²SCAN", "program": "our DFT code", "energy_above_hull_meV_per_atom": 48, "magnetic_order": "none"}, "notes_on_the_results": {"notes": ["The rest of the states lies in shells that aren't named, such as most elements' outer s, or in no orbital, as between the atoms. At the conduction-band bottom it is so large that the named shells are a poor description. Most metals' empty p shells aren't projected on, so their neighbours' counts and shares take in part of that weight."]}, "run_times": {"this_property": ["Our DFT code, r²SCAN single point with density of states (14 atoms, 5×5×5 k-mesh, 11×11×11 k-mesh for the density of states): 18 s on 16 vCPUs (Intel Xeon)."]}}